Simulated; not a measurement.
{"material": "amorphous Ge₂₄Se₆₂Te₁₄", "family": "infrared chalcogenide glasses", "design": {"base": "Se", "second": "Te", "second_percent": 14, "third": "Ge", "third_percent": 24, "fourth": null, "fourth_percent": 0}, "nominal_atomic_percent": {"Ge": 24.0, "Se": 62.0, "Te": 14.0}, "method": "One cell of this glass, which learned potentials quenched from the melt and DFT then relaxed. One cell's values scatter about the glass's. The melts were cooled under a load, which was chosen to bring six trial glasses near their measured densities. So fast a quench leaves more disorder than a real glass has, and the composition may really crystallise or unmix. VASP then calculated the cells in r²SCAN+rVV10 at one k-point, without spin. A cell counts as relaxed if no force is over 0.15 eV/Å. A learned potential proposes how the ions follow a strain or a field, and directions in which it slides are pinned. That can leave one cell's modulus a fifth too high. The moduli are Voigt's averages, an upper bound. Neighbours are counted within 0.4 Å of the sum of their covalent radii but not across four-membered rings, and their means are over the atoms. The mean bond length averages each kind of bond's median. The formation energy is from the elements' crystals and molecules, whose runs had their own cutoff and k-meshes, with no correction. The electrons' responses are plain r²SCAN's. The spectrum is of independent electrons on a finer mesh, with the empty bands raised by HSE06's shift. Tauc's line is fitted where α is 100,000 to 400,000 per cm. The index is at 1550 nm, from that spectrum alone. The index leaves out the defects' absorption, below the Tauc gap or under 0.25 eV in r²SCAN. A nearly gapless cell's index can be a fifth from the others'.", "check_against_measurements": {"summary": "Against measurements on chalcogenide films and glasses, this method's mean error, and its root-mean-square error in a change, were: density 3% low and 4% (32 cases, and 1 with no value); Young's modulus 14% low and 20% (32 cases); index 7% high and 11% (18 cases); dielectric constant κ 4% high and 24% (8 cases, and 2 with no value); Tauc gap 22% low and 29% (27 cases). Over amorphous materials of all sorts, they were 1% high and 2% for 50 bond lengths, and 1% high and 13% for 53 coordination numbers. Between like materials the Tauc gap did no better than predicting no change. There were too few cases to judge dielectric constant κ. No formation energy or thermal conductivity was compared.", "properties": {"density": {"bar": "met", "least_change_taken_as_resolved": "10%"}, "Young's modulus": {"bar": "missed, with an error in a change of 20%, against a bar of 13% and 44% for predicting no change", "least_change_taken_as_resolved": "22%"}, "refractive index": {"bar": "missed, with an error in a change of 11%, against a bar of 3.5% and 22% for predicting no change", "least_change_taken_as_resolved": "13%"}, "mean bond length": {"bar": "missed, with an error in a change of 2.7% among films, against a bar of 2% and 22% for predicting no change", "least_change_taken_as_resolved": "4%"}, "mean coordination number": {"bar": "missed, with an error in a change of 13% (15% among films), against a bar of 10% and 69% for predicting no change", "least_change_taken_as_resolved": "17%"}}, "failed": {"Tauc gap, between like materials": "an error in a change of 29%, against a bar of 9% and 24% for predicting no change"}}, "atoms_in_the_cell": {"Ge": 24, "Se": 62, "Te": 14}, "density_g_per_cm3": 4.376, "youngs_modulus_gpa": 14.165, "mean_coordination": 2.54, "mean_bond_length_angstrom": 2.434, "formation_energy_ev_per_atom": -0.135, "static_dielectric_constant": 9.814, "refractive_index": 2.621, "tauc_gap_ev": 1.515, "bulk_modulus_gpa": 12.09, "shear_modulus_gpa": 5.428, "electronic_dielectric_constant": 6.718, "hse06_gap_between_levels_at_gamma_ev": 1.704, "failures": [], "structure_from_the_learned_potential": {"cubic_cell_side_angstrom": 14.691, "positions_angstrom": {"Ge": [[9.339, 13.203, 0.191], [2.467, 9.734, 9.186], [11.276, 7.867, 14.019], [8.362, 7.378, 11.712], [2.75, 11.935, 11.149], [14.16, 5.27, 4.772], [3.54, 8.872, 0.463], [14.549, 2.507, 0.101], [4.418, 9.953, 3.622], [5.885, 8.168, 13.297], [0.091, 1.479, 5.45], [7.074, 7.546, 4.243], [9.895, 11.141, 8.317], [9.45, 12.872, 11.495], [13.689, 5.845, 8.317], [12.777, 5.434, 1.41], [2.499, 3.389, 4.208], [8.213, 8.009, 7.442], [4.751, 8.63, 6.857], [6.061, 2.416, 4.472], [8.623, 0.185, 2.682], [1.89, 11.83, 1.697], [4.037, 0.242, 11.95], [11.843, 3.549, 9.062]], "Se": [[8.8, 12.518, 2.391], [8.2, 12.238, 9.576], [13.575, 9.269, 9.47], [2.189, 9.676, 11.523], [13.396, 14.279, 5.662], [6.685, 9.825, 7.528], [13.583, 7.856, 13.453], [11.986, 12.125, 8.754], [5.294, 1.449, 13.597], [14.361, 7.173, 10.145], [4.587, 3.805, 3.216], [0.202, 6.716, 6.488], [10.521, 9.294, 1.094], [5.538, 10.05, 14.677], [11.626, 12.881, 14.339], [3.574, 7.704, 8.657], [10.89, 3.622, 11.242], [14.592, 6.782, 0.6], [9.155, 7.503, 5.306], [13.179, 3.246, 5.488], [6.349, 0.349, 3.344], [0.424, 11.584, 3.552], [13.033, 3.13, 1.805], [1.673, 1.426, 7.228], [5.306, 6.677, 5.628], [2.15, 3.198, 0.309], [4.141, 11.998, 2.476], [10.856, 5.626, 0.04], [6.768, 9.814, 3.675], [14.021, 3.504, 12.729], [7.972, 3.674, 5.058], [14.262, 0.128, 0.281], [7.034, 6.212, 2.295], [10.499, 8.43, 11.853], [8.452, 5.4, 10.397], [3.372, 10.192, 5.735], [9.356, 0.535, 11.834], [3.797, 7.047, 13.647], [10.187, 1.209, 4.181], [12.365, 6.373, 3.608], [8.956, 0.848, 0.424], [11.369, 5.572, 7.903], [7.729, 6.801, 13.911], [1.485, 1.383, 3.519], [5.274, 1.704, 6.63], [2.499, 3.54, 6.626], [3.487, 8.013, 2.659], [1.339, 5.275, 3.324], [0.476, 10.058, 7.926], [8.102, 12.016, 13.26], [1.533, 10.083, 0.103], [10.077, 8.76, 8.697], [14.215, 3.662, 9.12], [4.4, 12.718, 12.657], [0.741, 13.109, 11.219], [11.544, 11.594, 5.214], [12.739, 9.564, 5.584], [9.354, 11.342, 5.986], [5.457, 0.442, 10.047], [6.554, 8.802, 11.119], [11.073, 1.57, 7.988], [3.739, 11.732, 8.976]], "Te": [[5.107, 2.923, 9.709], [2.057, 3.861, 12.528], [1.552, 0.924, 11.539], [8.661, 2.01, 8.743], [5.227, 3.711, 12.513], [8.78, 4.397, 2.766], [7.415, 0.317, 6.978], [12.266, 14.596, 3.396], [12.432, 10.925, 1.339], [14.005, 9.15, 3.385], [11.919, 12.128, 11.408], [2.022, 14.131, 0.458], [11.835, 1.358, 11.985], [7.019, 5.849, 8.332]]}}, "structure_relaxed_by_dft": {"cubic_cell_side_angstrom": 14.732, "positions_angstrom": {"Ge": [[9.716, 13.221, 0.291], [2.553, 9.756, 9.2], [11.208, 7.736, 14.125], [8.366, 7.278, 11.744], [2.794, 12.038, 11.067], [14.19, 5.28, 4.931], [3.542, 8.901, 0.473], [14.629, 2.6, 0.284], [4.437, 10.036, 3.601], [5.891, 8.144, 13.344], [0.077, 1.483, 5.572], [7.149, 7.665, 4.232], [9.897, 11.199, 8.417], [9.54, 12.899, 11.59], [13.588, 5.924, 8.47], [12.807, 5.475, 1.555], [2.502, 3.443, 4.303], [8.293, 8.079, 7.459], [4.808, 8.677, 6.861], [6.086, 2.4, 4.342], [8.87, 0.311, 2.668], [1.749, 11.826, 1.689], [4.037, 0.357, 11.847], [11.699, 3.564, 9.143]], "Se": [[9.018, 12.656, 2.488], [8.174, 11.971, 9.872], [13.676, 9.497, 9.37], [2.14, 9.797, 11.528], [13.451, 14.275, 5.672], [6.734, 9.878, 7.547], [13.532, 7.77, 13.567], [11.922, 12.309, 8.829], [5.321, 1.604, 13.44], [14.264, 7.381, 10.212], [4.55, 3.884, 3.243], [0.082, 6.788, 6.642], [10.436, 9.124, 1.169], [5.529, 10.082, 14.661], [11.899, 12.545, 14.382], [3.608, 7.709, 8.641], [10.836, 3.639, 11.359], [14.546, 6.934, 0.782], [9.232, 7.626, 5.3], [13.201, 3.252, 5.635], [6.586, 0.922, 2.566], [0.258, 11.605, 3.508], [13.153, 3.194, 2.033], [1.693, 1.514, 7.33], [5.399, 6.75, 5.62], [2.164, 3.37, 0.354], [4.028, 12.053, 2.423], [10.889, 5.488, 0.166], [6.802, 9.937, 3.651], [13.942, 3.607, 12.99], [7.909, 3.687, 5.145], [14.139, 0.253, 0.325], [7.125, 6.204, 2.365], [10.532, 8.255, 11.908], [8.44, 5.342, 10.363], [3.44, 10.264, 5.747], [9.509, 0.547, 11.647], [3.78, 7.066, 13.715], [10.279, 1.331, 4.299], [12.391, 6.42, 3.766], [9.767, 0.861, 0.537], [11.296, 5.621, 7.967], [7.71, 6.735, 13.96], [1.476, 1.432, 3.625], [5.199, 1.315, 6.242], [2.347, 3.672, 6.704], [3.511, 8.064, 2.686], [1.328, 5.365, 3.487], [0.627, 10.1, 7.831], [8.245, 12.216, 13.474], [1.509, 10.04, 0.093], [10.159, 8.803, 8.726], [14.096, 3.765, 9.334], [4.354, 12.89, 12.663], [0.865, 13.284, 10.699], [11.517, 11.628, 5.245], [12.738, 9.649, 5.781], [9.341, 11.412, 6.068], [5.4, 0.583, 9.892], [6.546, 8.686, 11.138], [11.236, 1.577, 7.929], [3.98, 11.662, 9.019]], "Te": [[4.871, 3.017, 9.566], [1.926, 3.899, 12.562], [1.536, 1.01, 11.543], [8.863, 0.737, 8.587], [5.1, 3.843, 12.329], [8.932, 4.514, 2.972], [7.278, 14.543, 6.477], [12.351, 0.043, 3.436], [12.419, 10.675, 1.506], [13.931, 9.055, 3.575], [11.973, 12.019, 11.454], [1.663, 13.863, 14.706], [11.989, 1.496, 12.122], [7.068, 5.902, 8.285]]}}, "run_times": ["melt and quench on a learned NEP in LAMMPS, and an anneal on PET-MAD-S 1.6, 6 runs (100 atoms): 828 to 1,221 s each on 4 vCPUs (AMD EPYC).", "r²SCAN+rVV10 relaxation in VASP, 6 runs (100 atoms): 412 to 2,115 s each on 16 vCPUs (AMD EPYC, Intel Xeon).", "r²SCAN response to a field in VASP, 4 runs (100 atoms): 1,185 to 5,133 s each on 16 vCPUs (AMD EPYC, Intel Xeon).", "r²SCAN+rVV10 force constants in VASP, 4 runs (100 atoms): 612 to 898 s each on 16 vCPUs (AMD EPYC).", "r²SCAN+rVV10 elastic constants in VASP, 6 runs (100 atoms): 735 to 1,436 s each on 16 vCPUs (AMD EPYC, Intel Xeon).", "HSE06 levels in VASP, 4 runs (100 atoms): 210 to 257 s each on 16 vCPUs (AMD EPYC).", "r²SCAN optical spectrum in VASP, 4 runs (100 atoms): 388 to 831 s each on 16 vCPUs (AMD EPYC, Intel Xeon)."]}